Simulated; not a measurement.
{"formula": "CoB", "space_group": "Pnma", "property": "relaxed structure and ground state", "method": {"name": "r²SCAN", "program": "ABINIT 10.8.3", "in_general": "The crystal is relaxed with density functional theory in ABINIT, a plane-wave PAW code, using r²SCAN, a meta-GGA functional, with spin. DFT starts from a learned potential's guess (PET-MAD or PET-OMat) where that lies near the starting structure, and from the starting structure too where the guess goes far. A few collinear magnetic orders are tried wherever a moment survives, and the relaxation keeps the starting symmetry unless such an order lowers it. All this is at 0 K, for perfectly ordered crystals, without zero-point energy, spin–orbit coupling, a Hubbard U or long-range dispersion forces. ABINIT's PAW files are the JTH set, which was made with PBE.", "caveats": ["r²SCAN puts the magnetic metals Cr, Fe and Co too low in energy beside many of their compounds, so one that has been made can seem unstable, most of all where that element is among its competing phases. In our tests, the formation energies of CoSb, Co₂P, Zr₂Co, HfCo₂, FeGe, FeSi and Cr₃Si lay about 0.1 to 0.2 eV per atom above measured ones, but those of Pt's alloys with Cr or Fe (CrPt₃, FePt, FePt₃ and Fe₃Pt) lay about as far below."]}, "notes": ["r²SCAN puts the magnetic metals Cr, Fe and Co too low in energy beside many of their compounds, so one that has been made can seem unstable, most of all where that element is among its competing phases. In our tests, the formation energies of CoSb, Co₂P, Zr₂Co, HfCo₂, FeGe, FeSi and Cr₃Si lay about 0.1 to 0.2 eV per atom above measured ones, but those of Pt's alloys with Cr or Fe (CrPt₃, FePt, FePt₃ and Fe₃Pt) lay about as far below."], "structure": {"cell": {"a": 5.122, "b": 3.046, "c": 3.887}, "sites": [["Co", "4c", 0.1772, 0.25, 0.1273], ["B", "4c", 0.0322, 0.25, 0.6251]], "relaxed_in": "r²SCAN", "starting_structure": "a measured one from the Crystallography Open Database", "before_relaxation": {"space_group": "Pnma", "cell": {"a": 5.243, "b": 3.037, "c": 3.948}, "sites": [["Co", "4c", 0.18, 0.25, 0.125], ["B", "4c", 0.037, 0.25, 0.64]]}}, "values": {"volume_Å3_per_atom": 7.58, "density_g_per_cm3": 7.64, "formation_energy_eV_per_atom": -0.283, "band_gap_eV": 0.0, "magnetic_order": "none"}, "measured": ["Measured at an unlisted temperature: a = 5.243 Å, b = 3.037 Å and c = 3.948 Å (Wyckoff, Crystal Structures, volume 1, 1963; COD 9008945). The relaxed volume is 3.5% smaller. In the measured cell, the relaxed fractional coordinates put every atom within 0.07 Å of its measured place. One B atom's 2 nearest B in the measured crystal lie at a mean of 1.92 Å, and in the relaxed one the same atoms lie at a mean of 1.84 Å. Either the calculation or the measurement may be at fault, since published coordinates are often much less sure than the cell."], "notes_on_the_results": {"notes": ["Relaxed CoB: space group Pnma, 8 atoms in the primitive cell, 7.58 Å³ per atom, 7.64 g/cm³", "Neighbours: Co has 7 B at 2.07 to 2.13 Å and 8 Co (2 at 2.57, 4 at 2.58 and 2 at 2.73 Å). B has 2 B at 1.84 Å (112° apart) and 7 Co at 2.07 to 2.13 Å.", "Formation energy: −0.283 eV per atom, from ferromagnetic fcc Co (space group Fm-3m, lower in r²SCAN than its usual form) and α-rhombohedral B (space group R-3m).", "Magnetism: no moments. No lower state came from starting with parallel or opposed spins.", "Band gap (r²SCAN): none, as the valence and conduction bands overlap, by at least 0.11 eV. The density of states at the Fermi level, averaged over about 0.1 eV, is 0.12 per eV per atom."]}, "run_times": {"this_calculation": ["ABINIT, r²SCAN single point, 11 runs: from 86 s (8 atoms, 378 k-points, light settings) to 15 min (16 atoms, 192 k-points, spin-polarised, light settings) on 16 vCPUs, summing to 53 min.", "The learned potential PET-OMat, finite-difference Hessian to precondition DFT's relaxation (8 atoms): 8 s on 4 vCPUs (Intel Xeon).", "ABINIT, r²SCAN relaxation (8 atoms, 320 k-points, 3 steps): 3.0 min on 16 vCPUs (AMD EPYC).", "ABINIT, r²SCAN single point with band energies (8 atoms, 756 k-points, bands at 1,326 k-points): 5.1 min on 16 vCPUs (AMD EPYC).", "Together these used 16 vCPU-hours."]}}